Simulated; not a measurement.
{"formula": "Ca4Ag2AuZn", "space_group": "R-3m", "property": "optical response and colour of a metal", "method": {"name": "r²SCAN", "program": "dft", "known_error": "In our tests on 21 metals, its reflectance near 633 nm missed the measured one by 4 percentage points in the median, but by 19 to 28 in copper, TiN and AuAl₂, and in an earlier test by 38 in VN."}, "notes": ["The spectrum is that of independent particles, without local fields or spin–orbit coupling. The free electrons' damping isn't calculated, but taken as 0.1 eV. The transitions between bands are smeared by 0.1 eV, and their lifetimes, which would smooth peaks and dips, are left out.", "A reflectance is a flat surface's at normal incidence, and the colour is that of its mirror reflection in daylight. They and ε are means over polarisations. The film is free-standing and has that mean ε, and the sunlight is AM1.5G. The sphere is far smaller than the wavelength, and a value for a range is a mean over photon energy.", "r²SCAN puts the filled d bands of Ag too high, so any transitions from them begin too low, in a true metal by some tenths of an eV.", "The lowest plasmon is taken as the first energy at which ε₁ rises through zero with an ε₂ under 2, or under 5 if that zero is sharp. The strongest peak of energy loss can lie far higher."], "structure": {"cell": {"a": 5.169, "c": 25.296}, "sites": [["Ca", "6c", 0, 0, 0.123], ["Ca", "6c", 0, 0, 0.3732], ["Ag", "6c", 0, 0, 0.2468], ["Au", "3a", 0, 0, 0], ["Zn", "3b", 0, 0, 0.5]], "relaxed_in": "r²SCAN", "starting_structure": "a calculated one from the Alexandria database"}, "values": {"unscreened_plasma_energy_of_free_electrons_eV": 5.35, "least_unscreened_plasma_energy_over_polarisations_eV": 5.17, "polarisation_of_plasmon_and_onset": "none, as they are those of the mean ε", "lowest_plasmon_eV": 7.01, "interband_onset_eV": null, "reflectance_percent": {"450 nm": 47, "550 nm": 47, "633 nm": 53, "650 nm": 57}, "permittivity_at_633_nm": {"ε1": -4.0, "ε2": 5.6}, "interband_ε2": {"0.5 eV": 44, "0.75 eV": 11, "1 eV": 4.6, "1.25 eV": 2.5, "1.5 eV": 2.4, "2 eV": 5.6, "3 eV": 5.6, "5 eV": 4.1}, "plasmonic_quality_−ε1/ε2_at_633_nm": 0.71, "colour_CIELAB": {"L*": 75, "a*": 3, "b*": 1, "C*": 3}, "sunlight_absorbed_by_an_opaque_piece_percent": 29, "daylight_through_a_10_nm_film_percent": 51, "width_of_hyperbolic_range_eV": 0.0, "absorption_of_a_small_sphere_in_water_um2_per_um3": {"400 to 700 nm": 41, "700 to 1350 nm": 5.8}, "mean_interband_ε2_from_800_to_2500_nm": 8.9}, "ground_state": {"method": "r²SCAN", "program": "dft", "energy_above_hull_meV_per_atom": 50, "magnetic_order": "none"}, "notes_on_the_results": {"notes": ["The free electrons' plasma energy is 5.35 eV (5.4 across c and 5.2 along c). The mean ε₁ first rises through zero at 4.04 eV, but with an ε₂ of 2.8 that is too damped to count as a plasmon. With such a loss a zero counts only if its width is under a fifth of its energy, and this one's width is 1.08 eV. The lowest zero that is sharp, or has little loss, is the plasmon at 7.01 eV. By axis, the lowest plasmons are: 7.02 eV (a zero at 4.03 eV is too damped) across c and 6.99 eV (a zero at 4.06 eV is too damped) along c.", "Up to 8 eV, the mean ε₂ of the transitions between bands has local peaks of 6.9 at 2.4 eV and 4.6 at 4.7 eV. It is already over 1 at 0.3 eV, the lowest energy that is looked at, so no onset is given. A clear window, in which it stays under 1 just above the plasmon, is looked for only where the plasmon lies under 5 eV.", "Between 0.5 and 5 eV, a small sphere of it in water absorbs with its most prominent peak at 3.72 eV, where its cross-section for each volume is 95 μm² per μm³ and ε is −1.8 + 3.2i. The sphere's plasmon needs ε₁ near −3.5 and a small ε₂.", "From 5.48 eV to 5.92 eV, ε₁ is negative for one polarisation and positive for another, and that is the widest of several such stretches. But to count as hyperbolic it has to be larger in size than ε₂ in both, and no such range is 0.05 eV wide. Within that stretch it comes nearest at 5.55 eV, where ε is −0.19 + 3.0i across c and 0.20 + 2.9i along c."]}, "run_times": {"this_property": ["r²SCAN single point with independent-particle optics (8 atoms, 338 k-points, 169-point k-mesh for the optics, 131 bands, k·p interpolation between the k-points): 85 s on 4 vCPUs (Intel Xeon)."]}}